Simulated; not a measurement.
{"material": "amorphous SiO₂/largely crystalline HfO₂ with an oxide layer of 75% Ga and 25% C", "family": "dipole layers between amorphous silica and largely crystalline hafnia", "design": {"dopant": "C", "codopant": "Ga", "share": 75}, "added_cations_1e14_per_cm2": {"C": 1.81, "Ga": 5.44}, "method": "Learned potentials made this structure. NEP89 quenched the two films, and PET-MAD relaxed them, and then, with every mass set to 25 u, melted the middle of the stack at 5000 K, held it at 3200 K for 4.5 ps, cooled it to 1400 K in 9 ps and then to 100 K, and relaxed it. r²SCAN at 500 eV (PAW, Γ point, dipole correction) then relaxed it for up to 12 steps, towards 0.12 eV/Å. Atoms tagged 0 stayed where the potentials put them, and those tagged 2 moved as one body. The undoped stacks' and crystalline oxides' values were calculated beforehand in the DFT code, with the same PAW files. A threshold shift is the vacuum step of a blank, which is the same stack with a layer of HfO₂, less this stack's. In trials with C alone, no chain of bonds joined the silica to the hafnia in 12 of 16 cells. The shift of such a cell is that of two separate faces with the oxide between them, and not of a bonded gate stack. About half of the carbon was free CO₂.", "check_against_measurements": "This method missed its check: for six elements, differences between mean shifts were 0.32 V off, where 0.25 was allowed and predicting no change gives 0.44. That supports a large change's direction, and not its size. The other quantities are unchecked. No measured shift was compared for C. No measured shift was compared for Ga.", "limits": "There is no silicon channel, gate metal or fixed charge, and the layer was put at the interface by hand. The potentials have no explicit long-range electrostatics. PET-MAD's energies favour large dipoles more than r²SCAN's do, so it probably exaggerates differences between layers. The slab's free faces can set its gap. The melt's height is fixed by an assumed volume for each oxide, which the added thickness mostly repeats.", "note": "This is one small glass. Its step scatters from glass to glass by 0.6 to 1.2 V, depending on the layer, so only the mean of many is a prediction. A state's shares are as the DFT code divides it among the atoms, and another division would give other shares.", "zero_of_the_shifts": "The blank only adds HfO₂ to HfO₂, which should shift nothing, yet its vacuum step lies 0.26 ± 0.05 V from that of the stack with no layer, for an unknown cause. So the zero of these shifts is unsure by about that much, and those from the blank were mostly more negative than the measured ones.", "threshold_shift_of_all_cells_V": {"mean": 0.051, "standard_error": 0.082, "cells": 126, "mean_from_the_stack_with_no_layer": 0.314}, "r2SCAN": {"vacuum_step_hafnia_less_silica_eV": -2.346, "slab_gap_eV": 4.085, "highest_filled_state_shares": {"O": 0.96, "Si": 0.03, "Hf": 0.0, "C": 0.0, "Ga": 0.01}, "lowest_empty_state_shares": {"O": 0.47, "Si": 0.0, "Hf": 0.4, "C": 0.01, "Ga": 0.11}, "threshold_shift_V": 0.701, "largest_force_left_eV_per_angstrom": 0.117, "dopants": {"C": {"effective_coordination_number": 2.4, "oxygen_bond_angstrom": 1.219, "share_of_its_oxygens_on_Si": 0.0, "share_of_its_oxygens_on_Hf": 0.4}, "Ga": {"effective_coordination_number": 4.0, "oxygen_bond_angstrom": 1.878, "share_of_its_oxygens_on_Si": 0.32, "share_of_its_oxygens_on_Hf": 0.47}}, "Si_O_Si_bridges": 44, "oxygens_on_one_Si": 8, "O_O_bonds": 0}, "structure_from_the_learned_potentials": {"cell_angstrom": [10.5, 10.5, 29.0], "elements": "O O O O O O Si Si Si O O O Si O Si Si Si Si O O O O O Si O O O Si O O Si O O O Si O O O Si O O Si O O O O O Si Si O Si O O O O O Si O O Si O Si O Si Si Si O O Si O O O O Hf Hf O Hf Hf O O Hf O O O Hf O O O O O O O Hf O Hf O O O O O Hf Hf O O O Hf Hf Hf O Hf O Hf O O O Hf O Hf O O O O O Hf O O O O O Hf O O Hf O Hf O O O Hf O O Hf Hf O C O O O O O O Ga Ga Ga O O O O Ga C Ga Ga O O O", "tags": "110011000000110100011000011101011011011011000001000010111000010101010111122221121222212121222121212221222112111121121212212111122212111111112212111111111111111111111", "positions_angstrom": [[0.804, 5.632, 12.202], [3.069, 5.602, 10.717], [2.245, 6.961, 5.966], [9.739, 0.756, 5.179], [0.394, 1.191, 10.946], [6.991, 10.169, 10.297], [4.377, 3.445, 6.747], [8.325, 4.834, 6.528], [2.793, 5.748, 6.894], [3.972, 4.904, 6.115], [1.731, 2.239, 8.817], [9.006, 8.667, 5.507], [3.934, 0.965, 11.725], [3.601, 9.978, 12.38], [6.05, 4.673, 8.755], [7.682, 0.317, 11.65], [5.438, 9.182, 6.583], [8.047, 7.608, 6.304], [8.058, 1.578, 6.95], [2.742, 1.997, 11.303], [3.528, 8.098, 10.406], [2.16, 9.079, 7.716], [0.265, 2.458, 6.756], [9.608, 6.411, 8.538], [4.755, 3.789, 8.307], [6.971, 3.983, 9.916], [2.783, 7.306, 12.727], [0.129, 10.125, 11.177], [3.973, 8.956, 5.908], [8.893, 4.264, 11.811], [6.451, 1.424, 6.828], [7.732, 1.941, 11.444], [3.168, 4.671, 13.16], [10.213, 9.863, 7.386], [10.249, 4.891, 11.185], [0.683, 3.725, 10.566], [1.187, 9.284, 5.309], [5.426, 6.042, 9.492], [1.126, 1.441, 16.217], [9.506, 5.06, 7.64], [9.682, 5.961, 10.084], [2.454, 5.764, 12.232], [5.422, 9.258, 8.227], [1.712, 4.614, 7.366], [3.032, 2.526, 6.634], [6.487, 8.022, 6.177], [5.645, 2.652, 6.116], [3.881, 6.601, 9.722], [9.346, 2.083, 6.09], [3.34, 6.514, 8.207], [2.411, 8.58, 6.181], [6.914, 4.845, 7.374], [6.903, 10.494, 13.031], [8.411, 7.38, 7.913], [0.227, 9.431, 9.754], [9.143, 10.079, 11.796], [1.422, 2.305, 10.406], [0.404, 7.352, 8.31], [8.251, 6.157, 5.591], [1.647, 2.975, 7.388], [6.047, 0.08, 6.024], [2.81, 8.658, 11.821], [5.942, 1.275, 8.361], [7.452, 3.557, 11.437], [10.173, 9.781, 5.765], [5.728, 10.484, 9.317], [8.738, 3.546, 5.606], [4.561, 0.501, 10.303], [0.667, 8.96, 8.33], [6.383, 4.014, 12.551], [1.268, 9.251, 11.946], [4.767, 1.838, 12.832], [2.129, 6.712, 20.058], [2.014, 4.338, 22.288], [9.011, 4.331, 22.295], [0.262, 0.196, 21.997], [0.267, 6.921, 23.39], [7.459, 7.448, 19.771], [5.606, 9.331, 20.17], [7.265, 5.446, 22.01], [7.019, 0.134, 19.209], [7.265, 0.197, 22.004], [5.516, 5.777, 23.821], [0.246, 2.918, 21.806], [3.763, 1.668, 23.39], [9.283, 6.655, 20.077], [2.012, 0.528, 23.807], [1.948, 3.998, 20.186], [5.51, 2.966, 23.774], [2.068, 9.262, 20.17], [2.022, 8.221, 23.753], [3.781, 8.17, 21.801], [0.258, 1.669, 23.389], [7.286, 2.116, 15.155], [3.772, 6.923, 23.389], [8.346, 0.305, 17.319], [9.018, 8.218, 23.767], [5.146, 7.672, 15.723], [2.018, 5.781, 23.813], [2.005, 2.968, 23.756], [5.517, 9.583, 22.285], [0.466, 7.799, 19.739], [9.014, 0.523, 23.814], [3.766, 0.197, 21.995], [5.522, 8.219, 23.764], [7.238, 3.207, 19.643], [4.658, 9.47, 16.533], [5.516, 4.332, 22.297], [3.427, 9.049, 18.032], [3.882, 2.502, 19.639], [9.161, 4.059, 20.061], [5.258, 5.227, 18.392], [5.508, 0.523, 23.812], [5.798, 1.611, 19.838], [3.667, 6.453, 18.109], [7.261, 1.669, 23.397], [5.338, 4.11, 20.186], [9.013, 9.582, 22.287], [6.091, 3.295, 17.855], [9.02, 5.776, 23.818], [3.771, 2.918, 21.808], [0.296, 9.247, 18.334], [3.769, 5.445, 22.005], [2.005, 0.019, 18.448], [8.536, 1.673, 19.516], [7.32, 5.341, 18.895], [3.591, 3.92, 18.172], [9.004, 2.966, 23.772], [7.259, 2.916, 21.811], [2.015, 9.587, 22.281], [8.474, 9.316, 19.889], [0.263, 5.444, 22.004], [3.848, 7.942, 19.686], [2.05, 1.488, 19.916], [0.255, 2.62, 19.615], [0.462, 6.516, 18.067], [1.911, 0.007, 16.34], [8.287, 7.562, 17.84], [2.049, 5.253, 18.605], [5.519, 6.789, 19.761], [0.261, 8.168, 21.804], [7.269, 6.923, 23.396], [9.283, 5.324, 18.308], [7.271, 8.167, 21.806], [5.492, 6.454, 15.42], [8.505, 3.717, 16.897], [1.43, 7.614, 15.338], [4.803, 0.632, 15.413], [0.602, 1.503, 17.845], [9.895, 8.684, 15.623], [10.279, 1.521, 15.357], [6.026, 1.186, 14.069], [4.842, 4.117, 13.494], [9.115, 9.185, 17.59], [0.384, 4.036, 18.189], [3.754, 1.259, 17.93], [5.387, 6.005, 14.276], [4.992, 3.397, 15.261], [3.918, 2.172, 16.241], [0.435, 8.16, 15.482], [6.695, 3.627, 16.137], [8.764, 1.813, 16.272], [5.998, 5.705, 16.406], [2.201, 2.578, 15.832], [6.133, 9.69, 17.661]]}, "structure_after_r2SCAN": {"cell_angstrom": [10.5, 10.5, 29.0], "elements": "O O O O O O Si Si Si O O O Si O Si Si Si Si O O O O O Si O O O Si O O Si O O O Si O O O Si O O Si O O O O O Si Si O Si O O O O O Si O O Si O Si O Si Si Si O O Si O O O O Hf Hf O Hf Hf O O Hf O O O Hf O O O O O O O Hf O Hf O O O O O Hf Hf O O O Hf Hf Hf O Hf O Hf O O O Hf O Hf O O O O O Hf O O O O O Hf O O Hf O Hf O O O Hf O O Hf Hf O C O O O O O O Ga Ga Ga O O O O Ga C Ga Ga O O O", "tags": "110011000000110100011000011101011011011011000001000010111000010101010111122221121222212121222121212221222112111121121212212111122212111111112212111111111111111111111", "positions_angstrom": [[0.774, 5.616, 12.189], [3.034, 5.562, 10.668], [2.245, 6.961, 5.966], [9.739, 0.756, 5.179], [0.403, 1.172, 11.006], [7.091, 10.112, 10.137], [4.377, 3.445, 6.747], [8.325, 4.834, 6.528], [2.793, 5.748, 6.894], [3.972, 4.904, 6.115], [1.731, 2.239, 8.817], [9.006, 8.667, 5.507], [3.9, 0.883, 11.631], [3.573, 9.932, 12.349], [6.05, 4.673, 8.755], [7.715, 0.217, 11.519], [5.438, 9.182, 6.583], [8.047, 7.608, 6.304], [8.058, 1.578, 6.95], [2.752, 1.946, 11.222], [3.518, 8.06, 10.402], [2.16, 9.079, 7.716], [0.265, 2.458, 6.756], [9.608, 6.411, 8.538], [4.755, 3.789, 8.307], [6.998, 3.933, 9.863], [2.796, 7.224, 12.705], [0.162, 10.093, 11.203], [3.973, 8.956, 5.908], [8.894, 4.193, 11.779], [6.451, 1.424, 6.828], [7.765, 1.847, 11.368], [3.093, 4.516, 13.044], [10.213, 9.863, 7.386], [10.233, 4.864, 11.166], [0.682, 3.705, 10.563], [1.187, 9.284, 5.309], [5.428, 6.02, 9.518], [1.144, 1.057, 15.766], [9.506, 5.06, 7.64], [9.668, 5.947, 10.081], [2.429, 5.693, 12.184], [5.422, 9.258, 8.227], [1.712, 4.614, 7.366], [3.032, 2.526, 6.634], [6.487, 8.022, 6.177], [5.645, 2.652, 6.116], [3.879, 6.574, 9.714], [9.346, 2.083, 6.09], [3.34, 6.514, 8.207], [2.411, 8.58, 6.181], [6.914, 4.845, 7.374], [6.817, 10.292, 12.789], [8.411, 7.38, 7.913], [0.333, 9.472, 9.758], [9.161, 9.997, 11.76], [1.4, 2.279, 10.394], [0.404, 7.352, 8.31], [8.251, 6.157, 5.591], [1.647, 2.975, 7.388], [6.047, 0.08, 6.024], [2.796, 8.587, 11.812], [5.942, 1.275, 8.361], [7.477, 3.463, 11.362], [10.173, 9.781, 5.765], [5.769, 10.459, 9.272], [8.738, 3.546, 5.606], [4.598, 0.397, 10.277], [0.667, 8.96, 8.33], [6.392, 3.873, 12.469], [1.255, 9.17, 11.983], [4.752, 1.793, 12.69], [2.066, 6.274, 19.59], [1.979, 3.854, 21.828], [8.976, 3.848, 21.834], [0.227, -0.287, 21.536], [0.232, 6.438, 22.929], [7.427, 7.035, 19.306], [5.619, 8.866, 19.725], [7.23, 4.963, 21.549], [7.055, -0.289, 18.818], [7.23, -0.286, 21.543], [5.481, 5.294, 23.36], [0.211, 2.434, 21.345], [3.728, 1.185, 22.929], [9.245, 6.225, 19.618], [1.977, 0.045, 23.346], [1.967, 3.546, 19.723], [5.476, 2.482, 23.313], [2.013, 8.813, 19.714], [1.987, 7.738, 23.292], [3.746, 7.687, 21.34], [0.223, 1.186, 22.928], [7.338, 1.905, 14.76], [3.737, 6.44, 22.928], [8.375, -0.066, 16.829], [8.983, 7.735, 23.306], [5.177, 7.423, 15.464], [1.983, 5.298, 23.352], [1.97, 2.484, 23.295], [5.482, 9.1, 21.824], [0.393, 7.381, 19.255], [8.979, 0.04, 23.354], [3.731, -0.286, 21.534], [5.487, 7.736, 23.304], [7.213, 2.792, 19.188], [4.636, 9.248, 16.172], [5.482, 3.849, 21.837], [3.417, 8.636, 17.62], [3.845, 2.047, 19.218], [9.13, 3.626, 19.617], [5.246, 4.81, 17.93], [5.473, 0.039, 23.352], [5.794, 1.184, 19.372], [3.629, 5.996, 17.66], [7.226, 1.186, 22.936], [5.295, 3.666, 19.724], [8.978, 9.099, 21.827], [6.122, 2.905, 17.4], [8.985, 5.292, 23.358], [3.736, 2.435, 21.348], [0.257, 8.839, 17.848], [3.734, 4.962, 21.544], [1.963, -0.416, 18.012], [8.538, 1.261, 19.052], [7.3, 4.942, 18.476], [3.582, 3.431, 17.678], [8.969, 2.483, 23.312], [7.224, 2.433, 21.351], [1.98, 9.104, 21.82], [8.508, 8.892, 19.542], [0.228, 4.96, 21.543], [3.797, 7.482, 19.223], [1.996, 1.038, 19.487], [0.209, 2.173, 19.158], [0.433, 6.095, 17.607], [1.918, -0.384, 15.895], [8.266, 7.222, 17.389], [2.015, 4.815, 18.15], [5.48, 6.354, 19.294], [0.226, 7.685, 21.343], [7.234, 6.44, 22.935], [9.26, 4.905, 17.848], [7.236, 7.684, 21.346], [5.494, 6.221, 15.094], [8.538, 3.407, 16.486], [1.663, 7.293, 15.198], [4.824, 0.443, 15.138], [0.587, 1.094, 17.389], [10.051, 8.261, 15.164], [10.298, 1.164, 14.902], [6.009, 0.998, 13.826], [4.749, 3.835, 13.233], [9.117, 8.796, 16.995], [0.36, 3.61, 17.767], [3.746, 0.786, 17.548], [5.309, 5.8, 13.962], [4.972, 3.198, 15.008], [3.923, 1.981, 16.001], [0.638, 7.801, 15.189], [6.735, 3.4, 15.712], [8.794, 1.482, 15.834], [6.082, 5.436, 16.036], [2.209, 2.216, 15.454], [6.151, 9.368, 17.262]]}, "run_times": ["melt and quench of 2 cells with the learned potential PET-MAD, 64 runs (165 atoms): 2,053 to 5,381 s each on 4 vCPUs (AMD EPYC, Intel Xeon).", "r²SCAN relaxation, 126 runs (165 atoms): 139 to 1,157 s each on 16 vCPUs (AMD EPYC, Intel Xeon).", "HSE06 single point, 4 runs (165 atoms): 400 to 751 s each on 16 vCPUs (AMD EPYC, Intel Xeon)."]}